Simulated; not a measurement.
{"material": "amorphous In₂₀Te₈₀", "family": "selector and phase-change alloys", "design": {"base": "Te", "second": "In", "second_percent": 20, "third": null, "third_percent": 0, "fourth": null, "fourth_percent": 0}, "nominal_atomic_percent": {"In": 20.0, "Te": 80.0}, "method": "One cell of this glass, which learned potentials quenched from the melt and DFT then relaxed. One cell's values scatter about the glass's. The melts were cooled under a load, which was chosen to bring six trial glasses near their measured densities. So fast a quench leaves more disorder than a real glass has, and the composition may really crystallise or unmix. VASP then calculated the cells in r²SCAN+rVV10 at one k-point, without spin. A cell counts as relaxed if no force is over 0.15 eV/Å. A learned potential proposes how the ions follow a strain or a field, and directions in which it slides are pinned. That can leave one cell's modulus a fifth too high. The moduli are Voigt's averages, an upper bound. Neighbours are counted within 0.4 Å of the sum of their covalent radii but not across four-membered rings, and their means are over the atoms. The mean bond length averages each kind of bond's median. The formation energy is from the elements' crystals and molecules, whose runs had their own cutoff and k-meshes, with no correction. The electrons' responses are plain r²SCAN's. The spectrum is of independent electrons on a finer mesh, with the empty bands raised by HSE06's shift. Tauc's line is fitted where α is 100,000 to 400,000 per cm. The index is at 1550 nm, from that spectrum alone. The index leaves out the defects' absorption, below the Tauc gap or under 0.25 eV in r²SCAN. A nearly gapless cell's index can be a fifth from the others'.", "check_against_measurements": {"summary": "Against measurements on chalcogenide films and glasses, this method's mean error, and its root-mean-square error in a change, were: density 3% low and 4% (32 cases, and 1 with no value); Young's modulus 14% low and 20% (32 cases); index 7% high and 11% (18 cases); dielectric constant κ 4% high and 24% (8 cases, and 2 with no value); Tauc gap 22% low and 29% (27 cases). Over amorphous materials of all sorts, they were 1% high and 2% for 50 bond lengths, and 1% high and 13% for 53 coordination numbers. Between like materials the Tauc gap did no better than predicting no change. There were too few cases to judge dielectric constant κ. No formation energy or thermal conductivity was compared.", "properties": {"density": {"bar": "met", "least_change_taken_as_resolved": "10%"}, "Young's modulus": {"bar": "missed, with an error in a change of 20%, against a bar of 13% and 44% for predicting no change", "least_change_taken_as_resolved": "22%"}, "refractive index": {"bar": "missed, with an error in a change of 11%, against a bar of 3.5% and 22% for predicting no change", "least_change_taken_as_resolved": "13%"}, "mean bond length": {"bar": "missed, with an error in a change of 2.7% among films, against a bar of 2% and 22% for predicting no change", "least_change_taken_as_resolved": "4%"}, "mean coordination number": {"bar": "missed, with an error in a change of 13% (15% among films), against a bar of 10% and 69% for predicting no change", "least_change_taken_as_resolved": "17%"}}, "failed": {"Tauc gap, between like materials": "an error in a change of 29%, against a bar of 9% and 24% for predicting no change"}}, "atoms_in_the_cell": {"In": 20, "Te": 80}, "density_g_per_cm3": 5.754, "youngs_modulus_gpa": 20.811, "mean_coordination": 2.74, "mean_bond_length_angstrom": 2.849, "formation_energy_ev_per_atom": -0.105, "bulk_modulus_gpa": 17.719, "shear_modulus_gpa": 7.978, "failures": [], "structure_from_the_learned_potential": {"cubic_cell_side_angstrom": 15.172, "positions_angstrom": {"In": [[4.439, 12.974, 9.887], [6.103, 9.62, 11.006], [11.093, 2.429, 0.229], [11.594, 13.544, 13.274], [7.151, 3.19, 10.106], [10.589, 3.79, 7.742], [7.611, 14.395, 4.729], [6.882, 3.094, 3.397], [6.525, 8.951, 6.852], [4.51, 1.011, 6.803], [3.554, 11.703, 13.765], [4.138, 1.209, 11.192], [13.675, 10.669, 9.714], [3.932, 5.42, 12.214], [0.482, 12.491, 1.09], [3.337, 14.935, 3.19], [13.083, 10.121, 14.981], [10.014, 9.737, 12.547], [11.183, 5.661, 11.31], [13.573, 2.561, 5.069]], "Te": [[5.121, 10.446, 0.518], [8.11, 4.949, 8.158], [4.408, 2.834, 8.898], [11.019, 3.741, 4.913], [2.967, 3.801, 3.451], [9.224, 14.866, 2.446], [9.069, 7.683, 6.356], [14.768, 2.41, 2.521], [9.59, 0.292, 13.977], [6.074, 14.306, 11.77], [12.993, 9.434, 12.153], [7.144, 1.76, 5.85], [4.688, 2.23, 1.854], [9.462, 5.843, 1.937], [0.005, 4.346, 6.53], [0.313, 4.918, 0.286], [2.064, 14.519, 10.822], [2.565, 10.209, 1.783], [12.46, 9.48, 3.656], [5.556, 3.155, 12.699], [9.085, 11.124, 1.4], [2.532, 9.613, 7.918], [2.285, 3.48, 14.197], [12.703, 5.037, 9.126], [8.453, 3.421, 1.002], [3.916, 14.502, 14.038], [14.605, 2.258, 9.024], [11.752, 12.704, 9.294], [7.08, 10.934, 8.752], [13.132, 0.067, 6.41], [4.649, 7.08, 7.788], [10.479, 1.269, 11.353], [0.516, 7.266, 10.633], [10.399, 9.021, 0.108], [8.901, 9.468, 3.71], [0.702, 7.235, 13.85], [9.799, 12.299, 11.299], [2.299, 1.512, 5.14], [12.364, 6.683, 13.717], [12.626, 12.744, 0.612], [12.585, 2.75, 12.941], [9.275, 7.767, 10.717], [7.891, 6.533, 12.991], [3.47, 10.644, 11.15], [2.957, 7.027, 4.695], [2.114, 5.036, 10.078], [13.574, 14.18, 11.412], [9.141, 4.021, 12.362], [1.776, 15.004, 0.861], [7.317, 10.696, 13.241], [10.278, 9.496, 8.076], [0.887, 2.946, 11.643], [14.46, 8.754, 1.853], [2.106, 12.983, 5.091], [13.938, 10.652, 5.824], [6.128, 9.894, 4.256], [12.549, 0.853, 2.003], [8.132, 0.539, 9.612], [6.722, 5.809, 4.144], [14.807, 6.194, 4.391], [0.642, 11.754, 8.273], [10.578, 0.994, 8.185], [2.775, 9.973, 4.583], [5.81, 6.856, 10.401], [5.625, 13.279, 2.949], [12.97, 8.62, 7.748], [12.022, 5.26, 0.939], [3.24, 6.575, 1.986], [11.325, 13.835, 4.713], [14.559, 0.835, 13.399], [4.86, 13.44, 7.145], [1.157, 0.163, 8.34], [3.442, 7.585, 13.872], [14.824, 12.878, 3.795], [9.308, 12.941, 6.378], [0.789, 11.302, 13.792], [0.778, 7.516, 7.743], [6.85, 14.731, 0.86], [6.056, 6.701, 1.645], [12.024, 6.464, 4.646]]}}, "structure_relaxed_by_dft": {"cubic_cell_side_angstrom": 15.338, "positions_angstrom": {"In": [[4.487, 13.227, 9.981], [6.272, 9.807, 11.18], [11.219, 2.489, 0.16], [11.764, 13.705, 13.511], [7.21, 3.236, 10.154], [10.713, 3.874, 7.846], [7.742, 14.57, 4.679], [6.853, 3.09, 3.33], [6.609, 9.148, 7.003], [4.528, 1.0, 6.813], [3.549, 11.891, 13.867], [4.145, 1.319, 11.264], [13.733, 10.722, 9.813], [4.013, 5.595, 12.343], [0.658, 12.429, 1.175], [3.415, 15.097, 3.174], [13.343, 10.268, 15.154], [10.203, 9.782, 12.813], [11.34, 5.713, 11.473], [13.728, 2.579, 5.074]], "Te": [[5.144, 10.578, 0.426], [8.217, 5.016, 8.241], [4.472, 2.862, 8.905], [11.146, 3.798, 4.991], [2.974, 3.774, 3.45], [9.406, 15.005, 2.409], [9.129, 7.85, 6.465], [14.929, 2.432, 2.53], [9.729, 0.328, 14.105], [6.139, 14.596, 11.837], [13.15, 9.46, 12.296], [7.167, 1.765, 5.807], [4.641, 2.253, 1.793], [9.545, 5.849, 2.024], [15.315, 4.27, 6.664], [0.319, 4.944, 0.282], [2.091, 14.722, 10.906], [2.645, 10.196, 1.856], [12.6, 9.625, 3.631], [5.634, 3.284, 12.745], [9.097, 11.143, 1.395], [2.469, 9.646, 7.994], [2.282, 3.514, 14.338], [12.841, 5.121, 9.223], [8.529, 3.462, 0.998], [3.989, 14.7, 14.157], [14.795, 2.255, 9.078], [11.81, 12.801, 9.533], [7.241, 11.123, 8.891], [13.281, 0.084, 6.376], [4.747, 7.244, 7.945], [10.607, 1.328, 11.47], [0.454, 7.294, 10.712], [10.619, 9.1, 0.231], [8.952, 9.594, 3.847], [0.638, 7.263, 14.005], [9.935, 12.37, 11.592], [2.274, 1.406, 5.155], [12.503, 6.771, 13.911], [12.826, 12.888, 0.639], [12.767, 2.783, 13.026], [9.368, 7.836, 10.946], [8.017, 6.59, 13.16], [3.62, 10.841, 11.234], [2.989, 7.132, 4.848], [2.117, 5.09, 10.257], [13.664, 14.414, 11.565], [9.254, 4.05, 12.446], [1.839, 15.019, 0.842], [7.451, 10.752, 13.527], [10.342, 9.682, 8.208], [0.966, 2.988, 11.835], [14.6, 8.768, 1.882], [2.16, 13.107, 5.151], [14.016, 10.773, 5.824], [6.186, 9.998, 4.336], [12.681, 0.925, 1.975], [8.274, 0.567, 9.703], [6.813, 5.839, 4.051], [14.959, 6.291, 4.603], [0.589, 11.808, 8.454], [10.725, 1.061, 8.298], [2.754, 10.183, 4.664], [5.916, 7.008, 10.546], [5.722, 13.432, 2.914], [12.984, 8.768, 7.762], [12.119, 5.257, 0.936], [3.161, 6.58, 2.202], [11.494, 14.016, 4.655], [14.641, 0.797, 13.62], [4.953, 13.609, 7.238], [1.125, 0.12, 8.395], [3.381, 7.671, 14.084], [15.057, 12.999, 3.81], [9.484, 13.057, 6.275], [0.775, 11.538, 13.89], [0.707, 7.551, 7.844], [7.008, 14.794, 0.826], [5.936, 6.737, 1.622], [12.157, 6.5, 4.689]]}}, "run_times": ["melt and quench on a learned NEP in LAMMPS, and an anneal on PET-MAD-S 1.6, 6 runs (100 atoms): 629 to 707 s each on 4 vCPUs (Intel Xeon).", "r²SCAN+rVV10 relaxation in VASP, 6 runs (100 atoms): 835 to 4,284 s each on 16 vCPUs (AMD EPYC, Intel Xeon).", "r²SCAN response to a field in VASP, with no result, 3 runs: 124 to 6,354 s each on 16 vCPUs (AMD EPYC, Intel Xeon).", "r²SCAN+rVV10 elastic constants in VASP, 6 runs (100 atoms): 843 to 1,373 s each on 16 vCPUs (AMD EPYC, Intel Xeon).", "HSE06 levels in VASP, 4 runs (100 atoms): 180 to 299 s each on 16 vCPUs (AMD EPYC, Intel Xeon).", "r²SCAN optical spectrum in VASP, 4 runs (100 atoms): 508 to 967 s each on 16 vCPUs (AMD EPYC, Intel Xeon).", "r²SCAN response to a field in VASP (100 atoms): 2,788 s on 16 vCPUs (AMD EPYC)."]}